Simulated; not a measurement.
{"formula": "GeSiO4", "space_group": "P3_121", "property": "point defect", "of": {"defect": "Al on Si's site"}, "method": {"name": "r²SCAN supercell at one k-point, searched from several starting structures in PBEsol, relaxed in VASP, given its energies by single points in our DFT code, corrected for its size, and set against HSE06's band edges", "program": "VASP 6.6.1 for the supercells' structures, with our DFT code for their energies, our DFT code for the band edges and the permittivity, and pydefect 0.10.1 for the correction", "known_error": "Twenty-four acceptors' levels were 0.26 eV from measured ones on average, and mostly too deep, and localised holes were up to 0.8 eV too deep; formation energies were 0.5 eV off for Schottky and Frenkel pairs, nearly all in halides, and a like calculation of neutral oxygen vacancies was 0.8 eV off. All those tests but the oxygen vacancies' had VASP's energies for the supercells, and not our DFT code's. The cells weren't relaxed again in our DFT code, which would usually change the energies only slightly. A capture's relaxation and emission peak are more sensitive to that."}, "notes": ["Charges from +1 to −1 were calculated, in a supercell of 72 atoms whose images lie 9.9 Å apart. There, at one mean-value k-point, away from Γ, VASP relaxed seven defect structures with PBEsol, and then, with r²SCAN, the best at each charge that the defect held. A relaxation stops, often at its first step in the second functional, once it is predicted to gain under 4 meV more in the first or 8 meV in the second, and that gain is counted. One that runs out of steps may have up to 50 meV left. The size correction (after Kumagai and Oba) uses a static permittivity of 5.1 to 5.3 by axis.", "The remaining notes are on the crystal's structure and ground state.", "The gap in r²SCAN is typically 20 to 30% too narrow, by our tests."], "caution": "Some of these results are doubtful; see the notes after them.", "values": {"host_band_gap_eV": 6.5, "stable_charges": [0, -1], "further_charges_may_be_stable": true, "transition_levels": [{"charges": "0/-1", "above_valence_band_eV": 2.36, "below_conduction_band_eV": 4.15, "kind": "hole localised at the defect"}], "formation_energy_with_fermi_level_at_valence_band_top_eV": {"0": 1.94, "-1": 4.3}, "formation_energy_with_fermi_level_in_mid_gap_eV": 1.04, "growth_for_these_energies": {"favours_the_defect": "most", "chemical_potentials_from_elements_at_0_K_eV": {"Al": -6.67, "Si": -6.86}, "in_equilibrium_with": ["the phases into which the crystal would decompose, in its place", "O₂ gas at 1000 K and 1 bar", "solid GeO₂ from the Materials Project", "solid Al₂GeO₅ (structure by analogy)"]}, "unpaired_electrons": {"0": 1, "-1": 0}, "capture_of_a_carrier": {"charge_before": 0, "captures": "electron", "zero_phonon_line_eV": 4.15, "relaxation_energy_eV": 1.28, "mean_phonon_energy_meV": 73, "huang_rhys_factor": 17.7, "classical_barrier_to_nonradiative_capture_eV": 1.6, "emission_peak_if_radiative_eV": 2.87, "emission_width_at_300_K_eV": 0.76}}, "structure": {"cell": {"a": 4.95, "c": 11.063}, "sites": [["Ge", "3a", 0.4577, 0, "1/3"], ["Si", "3b", 0.4588, 0, "5/6"], ["O", "6c", 0.1063, 0.7015, 0.2791], ["O", "6c", 0.1254, 0.7195, 0.7867]], "relaxed_in": "r²SCAN", "starting_structure": "an ordered model of a disordered alloy, made by putting other elements into a structure from the Materials Project or the Crystallography Open Database and relaxing it with the learned potential PET-OMat"}, "ground_state": {"method": "r²SCAN", "program": "our DFT code", "energy_above_hull_meV_per_atom": 41, "magnetic_order": "none"}, "notes_on_the_results": {"notes": ["Aligned by the mean electrostatic potential, HSE06's valence-band top lies 0.86 eV below r²SCAN's, and its conduction-band bottom 0.36 eV above r²SCAN's, whose gap is 5.28 eV with the supercell's settings. Unless it is said below, a deep level stays put while those edges move, so its depth changes by that edge's shift.", "The formation energies and levels are from single points in our DFT code with r²SCAN, at the same k-point, on the structures that VASP relaxed: the perfect cell's and the defect's at charges of +1, 0 and −1, and also as the trapped hole distorts it. The elements' energies are our DFT code's too, as the chemical potentials are. The structures, the spins, the orbitals that decide which states count and the relaxation that follows a capture are VASP's. So are r²SCAN's own gap and band edges above, and the energy by which the perfect crystal traps a carrier, which therefore compares only roughly with the energies here.", "At the level (0/−1) the hole is localised on a single O (one with 1 Al and 1 Ge neighbours). Its energy is taken from the orbital that it empties, in the distorted cell with that orbital filled, since r²SCAN would spread it out, and moves with the valence-band top from r²SCAN to HSE06. It isn't known whether the defect can turn positive, since no starting structure put a second hole into the first one's distortion.", "At a charge of −1, it has 4 O at 1.74 Å, where Si had 4 O at 1.62 Å. At a charge of 0 the defect has the localised hole. 80% of its orbital is on one O, with 9% on another O nearby. The first O's bond to Ge, of 1.71 Å, lengthens by 0.11 Å, and its bond to Al, of 1.74 Å, lengthens by 0.11 Å.", "These energies put the crystal 41 meV per atom above its competing phases of other formulas, so it is taken as level with them, which narrows the chemical potentials' range or fixes them.", "At a charge of 0 the defect can capture an electron from the conduction-band bottom, which frees 4.15 eV. The atoms then move, by 2.6 amu^½ Å in mass-weighted distance, and give 1.28 eV to phonons, so the emission peaks at 2.87 eV. Of that relaxation, 0.37 eV is the correction for the cell's size, mostly for the ions' polarisation beyond it. The motion and its forces are only those within the cell. By the forces that set off that motion, the phonons' mean energy is 73 meV, and so the Huang–Rhys factor is 18. That makes the band 0.72 eV wide at half its height in the cold, and 0.76 eV at 300 K. The two states' parabolas cross 1.6 eV up, which is the classical barrier to capture without light. Any error in HSE06's gap passes into these energies. Stiff modes rule the phonons' mean energy, so the Huang–Rhys factor is a lower bound. The electron is taken from its band's edge, though by this method it first traps itself in this crystal, by perhaps 0.29 eV, which would lower the zero-phonon line by as much. In our tests in GaN, this method's emission peaks were 0.15 to 0.9 eV too low.", "By this method a hole also traps itself in the perfect crystal, by 0.80 eV, so no more than the rest of its depth binds it to the defect.", "O₂ is taken as no richer than at 1000 K and 1 bar, and all else is at 0 K. With the Fermi level less than 2.21 eV below the conduction-band bottom its energy is below zero, so it would form until it had pushed the Fermi level back.", "Only the nearest neighbours are listed, so longer bonds may be left out. HSE06 often makes so wide a gap too narrow, by a few tenths of an eV or, in the widest, by over 2 eV, so levels may lie further from one edge or both than is given, and one just inside the true gap may be missed. The edges' error also passes into the formation energies of charged states, and of those with a shallow or localised carrier."]}, "run_times": {"this_property": ["Our DFT code, r²SCAN single point, 6 runs: from 7 s (18 atoms, 50 k-points) to 57 s (72 atoms, 1 k-point, spin-polarised, charged cell) on 4 vCPUs, summing to 3.5 min.", "Our DFT code, HSE06 single point with band energies (18 atoms, 36 k-points, bands at 1 k-point): 31 s on 16 vCPUs (AMD EPYC).", "Our DFT code, r²SCAN single point with band energies, 2 runs (18 atoms, 108 k-points): 14 s (bands at 4 k-points) and 30 s (bands at 14 k-points) on 4 vCPUs.", "Our DFT code, r²SCAN DFPT Γ-point phonons, permittivity and Born charges with their ground state (18 atoms, 50 k-points, 50-point k-mesh for the density and further k-points of its own for the field's response): 34 s on 16 vCPUs (AMD EPYC).", "pydefect, finite-size charge corrections, 16 runs: 2 to 3 s each on 4 vCPUs (AMD EPYC), summing to 41 s.", "Its runs, timed or not, include those on the perfect crystal, and any on an element, but not those behind its hull of competing phases."]}}